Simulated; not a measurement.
{"formula": "Ba3Cr2MoO9", "space_group": "P6_3/mmc", "property": "surface energy and band edges", "of": {"face": "(1 1 -2 0)", "termination": "2 O, with O at 0.09 Å beneath it as cut"}, "method": {"name": "r²SCAN+U (U = 1 eV on Cr and 2.7 eV on Mo) on a slab, with HSE06 for the band edges that are marked so", "program": "dft", "known_error": "Magnets with a gap are untested, and on ten faces of other crystals ionisation energies were on average 0.8 eV too low in r²SCAN and 0.4 eV off in HSE06, and up to 1.7 and 1.1 too low. No slab in those tests had a U."}, "notes": ["The slab was started in the crystal's magnetic order, and no other was tried at the face.", "The band edges are the crystal's own, and leave out the face's states in the gap.", "The moments are sizes, for each element's outermost atoms, however deep those lie. Each is within a sphere whose radius is about 0.4 of its atom's shortest bond, so a change in that bond at the face changes the value by that alone.", "The cut parts a slightly buckled plane of atoms, and a face that ends in the whole plane can have very different values.", "The cut breaks 29.0 Ba–O (2.76 to 3.03 Å) and 5.8 Cr–O (2.05 Å) bonds per nm², for the two new faces together.", "With a U, the d or f electrons at a face may have several states, and no other was sought.", "The slab is bare and stoichiometric. A learned potential (PET-OMat) chose its cut and starting positions, from which r²SCAN+U relaxed it, with its middle held. A reconstruction may have been missed.", "The remaining notes are on the crystal's structure and ground state.", "In our tests on oxides, the gap in r²SCAN with a U missed measured ones by 0.5 eV on average, and was about as often too wide as too narrow.", "r²SCAN+U can choose the wrong magnetic order, or give one to a crystal that really has none."], "structure": {"cell": {"a": 5.702, "c": 13.992}, "sites": [["Ba", "2b", 0, 0, 0.25], ["Ba", "4f", "1/3", "2/3", 0.1007], ["Cr", "4f", "1/3", "2/3", 0.6597], ["Mo", "2a", 0, 0, 0], ["O", "6h", 0.5162, 0.0324, 0.25], ["O", "12k", 0.1608, 0.3216, 0.5783]], "relaxed_in": "r²SCAN+U (U = 1 eV on Cr and 2.7 eV on Mo)", "starting_structure": "a calculated one from the Materials Project", "slab": {"atoms": 180, "thickness_A": 17.1, "surface_cell": {"a": 9.87, "b": 13.99, "gamma": 90.0}}}, "values": {"surface_energy_J_per_m2": 1.17, "ionisation_energy_eV": 5.2, "electron_affinity_eV": 3.65, "ionisation_energy_hse06_eV": 6.08, "electron_affinity_hse06_eV": 3.6, "gap_at_face_eV": 1.36, "filled_surface_states_above_valence_top_eV": 0.2, "tensile_surface_stress_averaged_over_directions_N_per_m": 0.2, "outer_atoms_move_out_from_slab_middle_A": {"O": -0.2}, "moment_within_spheres_of_topmost_atoms_μB": {"Cr": 2.22}, "their_moment_within_spheres_in_the_crystal_μB": {"Cr": 2.3}}, "ground_state": {"method": "r²SCAN+U", "program": "dft", "energy_above_hull_meV_per_atom": 0, "magnetic_order": "antiferromagnetic"}, "run_times": {"this_property": ["The learned potential PET-OMat, first guess at the structure, which DFT may not use (60 atoms): 8 s on 4 vCPUs (Intel Xeon).", "The learned potential PET-OMat, screening and relaxations of candidate slabs, 6 runs: from 7 s (at most 96 atoms) to 10 min (at most 200 atoms, 8 faces) on 16 vCPUs, summing to 16 min.", "r²SCAN+U relaxation in a fixed cell, 8 runs (spin-polarised, cell with vacuum): from 4.5 min (120 atoms, 3 k-points, 8 steps) to 6.3 min (180 atoms, 6 k-points, 5 steps) on 16 vCPUs (Intel Xeon), summing to 41 min.", "r²SCAN+U single point, 15 runs (spin-polarised): from 24 s (60 atoms, 24 k-points) to 13 min (180 atoms, 8 k-points, cell with vacuum) on 16 vCPUs (Intel Xeon), summing to 63 min.", "r²SCAN+U single point with band energies, 5 runs (spin-polarised): from 44 s (60 atoms, 18 k-points, bands at 1 k-point) to 34 min (180 atoms, 8 k-points, bands at 18 k-points, cell with vacuum) on 16 vCPUs, summing to 76 min.", "HSE06 single point with band energies (60 atoms, 8 k-points, bands at 4 k-points, spin-polarised): 2.5 min on 32 vCPUs (Intel Xeon).", "HSE06 single point, 4 runs (120 atoms, spin-polarised, cell with vacuum): from 7.8 min (2 k-points) to 21 min (3 k-points) on 16 vCPUs (Intel Xeon), summing to 55 min.", "Together these used 68 vCPU-hours.", "These runs were for 4 cuts of its faces together."]}}